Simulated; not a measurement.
{"formula": "Be3Mn4Ge3O12S", "space_group": "P-43n", "property": "lattice thermal conductivity", "of": {"temperature_K": 300}, "method": {"name": "the phonons' Boltzmann equation with three-phonon, four-phonon and isotope scattering but none by spins, and wave-like tunnelling between branches, on forces from r²SCAN+U", "program": "The DFT code, phono3py 4.13 and FourPhonon 1.3, with our own scripts for the force constants", "known_error": "In our test of r²SCAN near 300 K on 44 crystals that are bonded in three dimensions, it lay typically 13% above single crystals' measured values and 50% above polycrystals', and one in ten was off by a factor of 2. None of those was a metal or a magnet, or held hydrogen."}, "notes": ["The conductivity is a mean over directions, for the perfect lattice as it is at 0 K, whether or not that survives to this temperature.", "The force constants were fitted to the forces in 32 randomly displaced supercells, with Born charges found by perturbation theory with PBEsol+U, on the crystal as relaxed in that, with a U of 3.9 eV on Mn.", "The strongest bonds set the cubic forces' share, which says little of a loosely held atom.", "The carriers' medians are weighted by the heat that each mode carries, and that of the free path needn't be the product of the other two. These medians follow whichever modes still carry the heat, so more scattering can raise them.", "Branches are counted from the lowest at each wavevector.", "The phonons' mesh has 125 wavevectors, and a listed mode's share of the heat is that of all its equivalent wavevectors together. The modes nearest Γ also stand for the longer waves that the mesh misses, so their shares, and those of the lowest frequencies, depend on the mesh.", "Tunnelling between branches is in the conductivity, and is left out of the shares of the heat and of the medians.", "The crystal is taken as perfectly ordered, and any mixing of its elements on one kind of site, as in a solid solution, would usually lower the conductivity, and greatly if their masses differ widely.", "The heat capacity and the diffusivity too are the vibrations' alone.", "Wavevectors q are in the reciprocal axes of the conventional cell.", "The remaining notes are on the crystal's structure and ground state.", "In our tests on oxides, the gap in r²SCAN with a U missed measured ones by 0.5 eV on average, and was about as often too wide as too narrow.", "r²SCAN+U can choose the wrong magnetic order, or give one to a crystal that really has none."], "values": {"conductivity_W_per_m_K": 10, "isotopically_pure_conductivity_W_per_m_K": 10, "conductivity_in_100_nm_grains_W_per_m_K": 4.4, "frequency_below_which_heat_is_carried_in_100_nm_grains_cm-1": {"50%": 69, "90%": 157}, "percent_of_heat_by_the_lowest_three_branches_in_100_nm_grains": 62, "lattice_thermal_diffusivity_mm2_per_s": 4.7, "isochoric_heat_capacity_MJ_per_m3_K": 2.2, "heat_carriers": {"median_free_path_nm": 160, "median_speed_km_per_s": 3.1, "median_lifetime_ps": 36, "percent_of_heat_capacity_that_carries_half_the_heat": 0.48}, "frequency_below_which_heat_is_carried_cm-1": {"50%": 48, "90%": 101}, "percent_of_heat_by_frequency_cm-1": {"0 to 40": 36, "40 to 60": 30, "60 to 80": 18, "80 to 100": 6, "100 to 120": 4, "120 to 140": 1, "140 to 160": 1, "over 160": 4}, "percent_of_heat_by_branch": {"1": 33, "2": 29, "3": 21, "4": 3, "5": 4, "6": 0, "7 to 138": 11}, "modes_that_carry_the_most_heat": [{"branch": 1, "at": "q = (1/5, 0, 0)", "equivalent_wavevectors": 6, "frequency_cm-1": 28, "speed_km_per_s": 3.4, "lifetime_ps": 130, "percent_of_heat": 9.6}, {"branch": 2, "at": "q = (1/5, 0, 0)", "equivalent_wavevectors": 6, "frequency_cm-1": 28, "speed_km_per_s": 3.4, "lifetime_ps": 130, "percent_of_heat": 9.6}, {"branch": 3, "at": "q = (1/5, 0, 0)", "equivalent_wavevectors": 6, "frequency_cm-1": 50, "speed_km_per_s": 6.1, "lifetime_ps": 42, "percent_of_heat": 9.6}, {"branch": 3, "at": "q = (1/5, 1/5, 0)", "equivalent_wavevectors": 12, "frequency_cm-1": 73, "speed_km_per_s": 6.1, "lifetime_ps": 24, "percent_of_heat": 9.3}, {"branch": 1, "at": "q = (1/5, 1/5, 0)", "equivalent_wavevectors": 12, "frequency_cm-1": 32, "speed_km_per_s": 2.8, "lifetime_ps": 110, "percent_of_heat": 8.5}, {"branch": 2, "at": "q = (1/5, 1/5, 0)", "equivalent_wavevectors": 12, "frequency_cm-1": 39, "speed_km_per_s": 3.3, "lifetime_ps": 67, "percent_of_heat": 7.9}, {"branch": 1, "at": "q = (2/5, 1/5, 0)", "equivalent_wavevectors": 24, "frequency_cm-1": 52, "speed_km_per_s": 2.8, "lifetime_ps": 35, "percent_of_heat": 4.4}, {"branch": 2, "at": "q = (2/5, 1/5, 0)", "equivalent_wavevectors": 24, "frequency_cm-1": 59, "speed_km_per_s": 2.8, "lifetime_ps": 26, "percent_of_heat": 3.5}], "heat_capacity_weighted_anharmonic_linewidth_percent_of_frequency": 1.1, "cubic_forces_at_classical_thermal_displacements_percent_of_harmonic": 16, "four_phonon_percent_of_heat_carrying_phonons_scattering": 5, "tunnelling_percent_of_conductivity": 4}, "structure": {"cell": {"a": 8.458}, "sites": [["Be", "6c", 0.25, 0.5, 0], ["Mn", "8e", 0.1676, 0.1676, 0.1676], ["Ge", "6d", 0.25, 0, 0.5], ["O", "24i", 0.0916, 0.3545, 0.6346], ["S", "2a", 0, 0, 0]], "relaxed_in": "r²SCAN+U (U = 1.7 eV on Mn)", "starting_structure": "a calculated one from the Materials Project"}, "ground_state": {"method": "r²SCAN+U", "program": "dft", "energy_above_hull_meV_per_atom": 0, "magnetic_order": "antiferromagnetic"}, "notes_on_the_results": {"notes": ["The forces are those of the antiferromagnetic state that was calculated, at 0 K. Its spins then have less symmetry than the crystal, so the fit averages the force constants over their domains, and misses the harmonic forces by 0.3%. Heat that the spins carry is left out, and so is their scattering of phonons. That scattering would lower the lattice's part, above all where the spins are disordered. In our test at 300 K, MnF₂, MnO and MnTe, and NiO and Fe₂O₃ with a U, came out at 0.7 to 1.4 times their measured conductivities, but Cr₂O₃ at 3.4 times.", "The conductivity would be 5% higher without four-phonon scattering, and unchanged in the relaxation-time approximation.", "Our own correction for the longest sound waves, which phono3py's mesh samples poorly, gives 22% of the conductivity.", "The grains' walls are taken to scatter every phonon. The conductivity in grains includes 0.43 W/(m K) of tunnelling, which was calculated again with the walls' scattering added to the modes' widths.", "Tunnelling isn't calculated again for the mean values without four-phonon scattering and with one isotope of each element, but is held at 0.44 W/(m K).", "By the fitted force constants, the lowest optical mode at Γ is 87 cm⁻¹, with 61% of its kinetic energy on Mn, 15% on S, 13% on Ge and 11% on O; and the lowest mode of the waves that double the cell, at X, is 64 cm⁻¹, moving the atoms mostly across the wavevector, with 38% of its kinetic energy on Mn, 30% on Ge and 24% on O. A mode can be low because its atoms are heavy, so these shares needn't show which atom is held most loosely.", "A separate calculation of its harmonic spectrum, by frozen waves, found no imaginary mode at its own wavevectors."]}, "run_times": {"this_property": ["Drawing of randomly displaced supercells: 3 s on 4 vCPUs (AMD EPYC).", "r²SCAN+U single point, 36 runs (spin-polarised): from 14 s (138 atoms, 1 k-point) to 2.0 min (230 atoms, 4 k-points) on 16 vCPUs, summing to 29 min.", "PBEsol+U single point, 2 runs (46 atoms, spin-polarised): 15 s (3×3×3 k-mesh) and 41 s (5×5×5 k-mesh) on 16 vCPUs (AMD EPYC).", "PBEsol+U relaxation (46 atoms, 3×3×3 k-mesh, spin-polarised, 6 steps): 42 s on 16 vCPUs (AMD EPYC).", "PBEsol+U single point with band energies, 2 runs (46 atoms, 5×5×5 k-mesh, spin-polarised): 76 s (bands at 37 k-points) and 1.7 min (bands at 59 k-points) on 16 vCPUs (AMD EPYC).", "PBEsol+U DFPT permittivity and Born charges with their ground state (46 atoms, 36 k-points, further k-points of its own for the field's response, spin-polarised): 2.1 min on 16 vCPUs (AMD EPYC).", "phono3py and FourPhonon, phonon Boltzmann transport with three-phonon scattering and randomly sampled four-phonon processes, after a fit of force constants to given forces (46 atoms, 125 three-phonon q-points): 3.1 min on 16 vCPUs (Intel Xeon).", "Together these used 10 vCPU-hours."]}}